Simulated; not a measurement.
{"formula": "C12H14CuF3O2", "space_group": "P-1", "property": "refractive index and optical absorption", "method": {"name": "r²SCAN+rVV10 by independent particles, moved to HSE06's gap, without excitons, local fields, phonons or spin–orbit coupling", "program": "dft", "known_error": "In our tests on three crystals of molecules or rare-gas atoms the refractive index was 6 to 9% too high, partly because their relaxed cells are denser than the measured ones."}, "notes": ["Local fields, which are strong in a molecule or a molecular ion, would lower the index most along its bonds, and can halve the birefringence, though they hardly changed a carbonate's.", "The onsets rest on HSE06's gap, which is too narrow in such crystals, and leave out excitons, which lower a real edge and so take back much of that error, or reverse it. In our two tests, that gap lay 0.3 and 0.4 eV above the measured edge of absorption.", "Coordinates of k are in the reciprocal axes of the conventional cell.", "The remaining notes are on the crystal's structure and ground state.", "r²SCAN binds monovalent Cu in oxides too weakly against divalent Cu and the metal, by about 0.1 eV for each Cu atom in our test against measurement. So it makes Cu₂O unstable against CuO and Cu, though the real one is stable.", "r²SCAN+rVV10 puts Cu's and Ag's filled d levels too high, so such a compound's gap is typically 0.6 to 1.1 eV too narrow, and can close."], "values": {"refractive_index_at_long_wavelengths": 1.7, "electronic_permittivity": 2.88, "refractive_index_at_589_nm": 1.74, "refractive_index_at_589_nm_by_polarisation": {"at 4° from a": 1.53, "at 52° from b": 1.75, "at 36° from c": 1.92}, "birefringence_at_long_wavelengths": 0.33, "birefringence_at_589_nm": 0.392, "abbe_number": 21, "onset_of_direct_absorption_at_1_per_μm_eV": 3.51, "onset_above_band_gap_eV": 0.06, "onset_of_direct_absorption_at_10_per_μm_eV": 4.28, "direct_absorption_at_589_nm_per_μm": 0, "efficiency_of_an_ideal_solar_cell_0.5_μm_thick_by_direct_absorption_percent": 1.1}, "structure": {"cell": {"a": 6.559, "b": 10.511, "c": 10.425, "alpha": 102.95, "beta": 106.94, "gamma": 110.05}, "sites": [["Cu", "2i", 0.1017, 0.3318, 0.3563], ["H", "2i", 0.002, 0.5802, 0.9055], ["H", "2i", 0.1111, 0.0186, 0.3725], ["H", "2i", 0.1539, 0.6807, 0.1035], ["H", "2i", 0.1455, 0.1624, 0.8786], ["H", "2i", 0.1371, 0.9764, 0.6016], ["H", "2i", 0.2389, 0.2248, 0.7522], ["H", "2i", 0.1689, 0.0151, 0.0909], ["H", "2i", 0.2746, 0.4763, 0.8301], ["H", "2i", 0.3149, 0.9383, 0.1987], ["H", "2i", 0.3993, 0.1538, 0.8582], ["H", "2i", 0.4393, 0.0195, 0.0911], ["H", "2i", 0.4563, 0.7439, 0.6968], ["H", "2i", 0.4878, 0.3517, 0.1236], ["H", "2i", 0.4532, 0.5143, 0.1726], ["C", "2i", 0.0444, 0.8744, 0.7408], ["C", "2i", 0.0671, 0.8141, 0.8324], ["C", "2i", 0.0664, 0.9918, 0.6837], ["C", "2i", 0.0964, 0.6823, 0.9955], ["C", "2i", 0.1418, 0.8086, 0.9742], ["C", "2i", 0.2223, 0.1424, 0.8009], ["C", "2i", 0.2735, 0.9533, 0.0958], ["C", "2i", 0.2951, 0.6342, 0.4708], ["C", "2i", 0.3343, 0.5147, 0.6501], ["C", "2i", 0.3493, 0.7776, 0.445], ["C", "2i", 0.3677, 0.639, 0.6113], ["C", "2i", 0.4239, 0.5347, 0.8063], ["O", "2i", 0.1895, 0.5255, 0.3542], ["O", "2i", 0.2325, 0.3858, 0.5614], ["F", "2i", 0.1536, 0.7755, 0.3546], ["F", "2i", 0.4394, 0.8934, 0.566], ["F", "2i", 0.507, 0.8011, 0.3841]], "relaxed_in": "r²SCAN+rVV10", "starting_structure": "a measured one from the Crystallography Open Database"}, "ground_state": {"method": "r²SCAN+rVV10", "program": "dft", "energy_above_hull_meV_per_atom": 259, "magnetic_order": "none"}, "notes_on_the_results": {"notes": ["Every transition is moved up by 1.05 eV, which makes the least direct gap 3.47 eV, as in HSE06. That is also its band gap, to within 0.02 eV.", "The transition across r²SCAN+rVV10's least direct gap, at the zone-boundary point k = (0, 0.5, −0.5), is weak: its Kane energy 2|p|²/m is 0.02 eV, as a mean over polarisations. The first transition at that point whose mean Kane energy is 1 eV or more lies 1.10 eV higher.", "Some polarisation reaches 1 per μm at 3.48 eV, and at 4.60 eV all of them do, a spread of 1.12 eV. The first polarisation lies at 24° from c and the last at 46° from b, 70° apart.", "Up to 10 eV, the mean ε₂, smoothed by 0.1 eV, has 8 peaks, of which the lowest in energy and the most prominent are 2.6 at 4.8 eV, 4.0 at 5.8 eV, 2.3 at 7.5 eV and 1.7 at 7.9 eV.", "The remaining notes are on the crystal's structure and ground state.", "Its volume ends 9% smaller than in the measured structure from which it began. The calculation leaves out thermal and zero-point expansion."]}, "run_times": {"this_property": ["HSE06 single point with band energies (64 atoms, 18 k-points, bands at 6 k-points): 22 s on 32 vCPUs (AMD EPYC).", "r²SCAN+rVV10 single point with independent-particle optics (64 atoms, 36 k-points, 18-point k-mesh for the optics, 264 bands, k·p interpolation between the k-points): 2.5 min on 16 vCPUs (Intel Xeon).", "r²SCAN+rVV10 single point with independent-particle optics (64 atoms, 36 k-points, 1 k-point for the optics, 82 empty bands): 31 s on 16 vCPUs (AMD EPYC).", "Together these used 60 vCPU-minutes."]}}